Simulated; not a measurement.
{"formula": "Co2FeSi", "space_group": "Fm-3m", "property": "magnetic ground state among collinear orders", "method": {"name": "r²SCAN", "program": "dft", "known_error": "On metals of V to Ni other than oxides and halides in our tests, it told rightly whether a magnet has a net moment or is an antiferromagnet in 82 of 96, made strong magnets' net moments 14% too large on average, and gave moments to 13 of 22 that have no magnetic order."}, "notes": ["The moments are spins alone, and a site's is that within a sphere whose radius is about 0.4 of its atom's shortest bond.", "The polarisation is averaged over about 0.1 eV.", "Moments that are too large can reverse the polarisation's sign, as they do in iron.", "In our tests r²SCAN made most magnetic metals' net moments too large, a few by over half. A weak moment can be several times too large, and even a large one may not be real."], "caution": "Some of these results are doubtful; see the notes after them.", "values": {"magnetic_order": "ferromagnetic", "kind_of_order_is_decided_in_this_method": true, "net_moment_μB_per_formula_unit": 5.98, "magnetisation_T": 1.59, "site_moments_μB": {"Co": 1.54, "Fe": 3.1}, "spin_polarisation_at_fermi_level_percent": 70, "list_of_orders": [{"order": "parallel spins", "energy_meV_per_magnetic_atom": 0}, {"order": "spins opposed in 1/4 of the Co–Fe pairs at 2.43 Å and 1/3 of the Co–Co pairs at 2.80 Å", "energy_meV_per_magnetic_atom": 161}, {"order": "spins opposed in 1/4 of the Co–Fe pairs at 2.43 Å and half of the Co–Co pairs at 2.80 Å", "energy_meV_per_magnetic_atom": 191}]}, "measured": ["The measured magnetic order is ferromagnetic, at 5 K, by SQUID magnetometry, on a polycrystal (Wurmehl et al., arXiv:cond-mat/0511463, 2005).", "The measured net moment is 5.97 μB per formula unit, at 5 K, by SQUID magnetometry, on a polycrystal (Wurmehl et al., arXiv:cond-mat/0506729, 2005).", "A real order can be non-collinear, or repeat over a longer distance than any of the few arrangements that are calculated.", "A measured moment includes the orbital part, which a calculation without spin–orbit coupling leaves out.", "Measured: ordered moment 1.2 μB (L2_1 full Heusler, for Co, 300 K, XMCD at L2).", "Measured: ordered moment 2.6 μB (L2_1 full Heusler, for Fe, 300 K, XMCD at L2).", "Measured: saturation magnetisation 1.546 T (bulk).", "Measured: saturation moment per atom 1.48 μB (full Heusler).", "Measured: saturation moment per atom 1.49 μB (bulk).", "Measured: saturation moment per atom 1.5 μB (L2_1, 5 K, bulk, prepared at 1000 C)."], "structure": {"cell": {"a": 5.6}, "sites": [["Co", "8c", 0.25, 0.25, 0.25], ["Fe", "4a", 0, 0, 0], ["Si", "4b", 0.5, 0.5, 0.5]], "relaxed_in": "r²SCAN", "starting_structure": "a calculated one from the Materials Project"}, "ground_state": {"method": "r²SCAN", "program": "dft", "energy_above_hull_meV_per_atom": 0}, "notes_on_the_results": {"notes": ["By their coarse meshes of k-points, the list's energies can be several meV off.", "This is the lowest state found from nine collinear starts. The list's distances and energies, per Co or Fe atom, are from rougher runs with fewer k-points, on the structure relaxed from parallel spins. With the two compared states relaxed and with the full k-points, the best other state of short period lies 184 meV per Co or Fe atom higher. An order that turns over less often, as with two layers up and two down, lies closer to parallel spins, at +153 meV per Co or Fe atom with the full k-points, but isn't counted as the best other state. The list leaves out further states, from +274 up.", "It isn't a half-metal: the minority spin has a gap of 0.71 eV, but the Fermi level lies 0.13 eV above it."]}}